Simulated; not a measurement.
{"formula": "Hg(IO3)2", "space_group": "P2_1", "property": "second-order optical susceptibility", "method": {"name": "r²SCAN perturbation theory to third order, for the electrons at low frequency with the ions held, on the structure from r²SCAN+rVV10", "program": "The DFT code, with our own scripts for the figures over directions", "known_error": "In our tests on 17 crystals with gaps over 1.5 eV in r²SCAN, a main entry was typically 15% from the one measured with infrared light and at worst 3 times it, in NaNO₂, and small entries were far rougher."}, "notes": ["The response has local fields but no excitons, and keeps r²SCAN's own gap, which is about 3.3 eV on its k-mesh, though a mesh can miss the band edges.", "d is half of χ⁽²⁾, in Voigt's notation with x along a, y along b and z normal to both. Symmetry, and Kleinman's at low frequency, gives the entries that aren't listed, and all change sign in the inverted crystal.", "A powder's d is Kurtz and Perry's root mean square over orientations, which ignores phase matching. The largest d is a size, without its sign.", "The tests that give the known error had no compound of Hg.", "The values leave out spin–orbit coupling.", "The remaining notes are on the crystal's structure and ground state.", "The gap in r²SCAN+rVV10 is typically 20 to 30% too narrow, by our tests."], "values": {"powder_d_pm_per_V": 6.33, "largest_d_with_pump_and_harmonic_polarised_alike_pm_per_V": 9.31, "light_polarised_for_that_d": "at θ = 58° from z and φ = 55° from x", "d_pm_per_V": {"d22": -6.1, "d23": -5.09, "d16": -4.8, "d14": -1.78}, "refractive_indices_for_light_polarised": {"at θ = 54° from z and φ = 180° from x": 2.07, "at θ = 36° from z and φ = 0° from x": 2.114, "along b": 2.174}, "miller_ratio_pm_per_V": 0.148}, "structure": {"cell": {"a": 5.707, "b": 5.616, "c": 8.915, "beta": 102.88}, "sites": [["Hg", "2a", 0.0792, 0, 0.1724], ["I", "2a", 0.2741, 0.4816, 0.5724], ["I", "2a", 0.4355, 0.5209, 0.1526], ["O", "2a", 0.0355, 0.6902, 0.5812], ["O", "2a", 0.1688, 0.3369, 0.0686], ["O", "2a", 0.2294, 0.3216, 0.7449], ["O", "2a", 0.3109, 0.6704, 0.3022], ["O", "2a", 0.3375, 0.7552, 0.0113], ["O", "2a", 0.4714, 0.1718, 0.3402]], "relaxed_in": "r²SCAN+rVV10", "starting_structure": "a measured one from the Crystallography Open Database"}, "ground_state": {"method": "r²SCAN+rVV10", "program": "dft", "energy_above_hull_meV_per_atom": 0, "magnetic_order": "none"}, "notes_on_the_results": {"notes": ["Miller's ratio is the powder's d over the cube of the mean linear susceptibility. The run bounds its own numerical error at 0.04 pm/V in an entry of d."]}, "run_times": {"this_property": ["r²SCAN DFPT Raman tensors and χ⁽²⁾ with their ground state (18 atoms, 18 k-points, 48-point k-mesh for the density and further k-points of its own for the field's response): 2.2 min on 16 vCPUs (Intel Xeon)."]}}